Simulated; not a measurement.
{"material": "amorphous SiO₂/largely crystalline HfO₂ with an oxide layer of 50% Al and 50% Y", "family": "dipole layers between amorphous silica and largely crystalline hafnia", "design": {"dopant": "Y", "codopant": "Al", "share": 50}, "added_cations_1e14_per_cm2": {"Al": 3.63, "Y": 3.63}, "method": "Learned potentials made this structure. NEP89 quenched the two films, and PET-MAD relaxed them, and then, with every mass set to 25 u, melted the middle of the stack at 5000 K, held it at 3200 K for 4.5 ps, cooled it to 1400 K in 9 ps and then to 100 K, and relaxed it. r²SCAN at 500 eV (PAW, Γ point, dipole correction) then relaxed it for up to 12 steps, towards 0.12 eV/Å. Atoms tagged 0 stayed where the potentials put them, and those tagged 2 moved as one body. The undoped stacks' and crystalline oxides' values were calculated beforehand in the DFT code, with the same PAW files. A threshold shift is the vacuum step of a blank, which is the same stack with a layer of HfO₂, less this stack's.", "check_against_measurements": "This method missed its check: for six elements, differences between mean shifts were 0.32 V off, where 0.25 was allowed and predicting no change gives 0.44. That supports a large change's direction, and not its size. The other quantities are unchecked. Measured with Al alone, in other stacks: +40 mV for each 10¹⁴/cm² (Suarez-Segovia et al., IEEE Electron Device Letters), and +0.12 V for 0.56 nm of its oxide (Zheng et al., IEEE Transactions on Electron Devices, 2022). Measured with Y alone, in other stacks: −0.14 V for 0.1 nm of its oxide, and −0.22 V for 0.7 nm (Zheng et al., IEEE Transactions on Electron Devices, 2022).", "limits": "There is no silicon channel, gate metal or fixed charge, and the layer was put at the interface by hand. The potentials have no explicit long-range electrostatics. PET-MAD's energies favour large dipoles more than r²SCAN's do, so it probably exaggerates differences between layers. The slab's free faces can set its gap. The melt's height is fixed by an assumed volume for each oxide, which the added thickness mostly repeats.", "note": "This is one small glass. Its step scatters from glass to glass by 0.6 to 1.2 V, depending on the layer, so only the mean of many is a prediction. A state's shares are as the DFT code divides it among the atoms, and another division would give other shares.", "zero_of_the_shifts": "The blank only adds HfO₂ to HfO₂, which should shift nothing, yet its vacuum step lies 0.26 ± 0.05 V from that of the stack with no layer, for an unknown cause. So the zero of these shifts is unsure by about that much, and those from the blank were mostly more negative than the measured ones. This layer's mean shift is negative from the blank and positive from the stack with no layer, so the calculation doesn't show which way it moves a threshold.", "threshold_shift_of_all_cells_V": {"mean": -0.181, "standard_error": 0.07, "cells": 128, "mean_from_the_stack_with_no_layer": 0.084}, "r2SCAN": {"vacuum_step_hafnia_less_silica_eV": -1.153, "slab_gap_eV": 3.91, "highest_filled_state_shares": {"O": 0.95, "Si": 0.0, "Hf": 0.05, "Al": 0.0, "Y": 0.0}, "lowest_empty_state_shares": {"O": 0.41, "Si": 0.0, "Hf": 0.59, "Al": 0.0, "Y": 0.0}, "threshold_shift_V": -0.242, "largest_force_left_eV_per_angstrom": 0.117, "dopants": {"Al": {"effective_coordination_number": 3.93, "oxygen_bond_angstrom": 1.784, "share_of_its_oxygens_on_Si": 0.43, "share_of_its_oxygens_on_Hf": 0.57}, "Y": {"effective_coordination_number": 5.36, "oxygen_bond_angstrom": 2.273, "share_of_its_oxygens_on_Si": 0.39, "share_of_its_oxygens_on_Hf": 0.65}}, "Si_O_Si_bridges": 42, "oxygens_on_one_Si": 12, "O_O_bonds": 0}, "structure_from_the_learned_potentials": {"cell_angstrom": [10.5, 10.5, 29.0], "elements": "O O Si O Si O O O O O Si Si O O O O O O O Si O O Si O O O O O Si O O O O Si O Si O Si O O Si O O O Si O O O Si O Si Si Si Si Si O O O O O O O O O Si Si Si Si O Si O Si O O O Hf O O O O O O O Hf Hf O O O O O Hf Hf O O O O O O Hf Hf O O Hf O Hf O O Hf Hf O Hf Hf O O Hf O Hf O O Hf O O O O O O Hf O Hf O O Hf O O O Hf O Hf Hf O O Hf Hf O O O O O Al O Y Al Y Y Al O O O O Al O Y O O", "tags": "11101100100001111100010011001010101110101001101101000000001100000111111121221212111222211121221111211111122112211222122221212222112211121122211211111111111111111111", "positions_angstrom": [[0.159, 2.63, 12.622], [10.056, 4.622, 9.605], [2.136, 0.59, 9.69], [2.556, 7.418, 8.875], [10.338, 1.489, 11.483], [6.089, 8.464, 14.199], [2.048, 0.667, 8.048], [3.734, 3.728, 6.114], [1.624, 9.568, 9.977], [0.396, 8.59, 7.83], [4.088, 7.032, 8.525], [5.14, 9.681, 6.996], [4.251, 5.845, 7.437], [4.838, 0.06, 15.092], [3.623, 0.86, 10.344], [7.722, 8.989, 18.337], [0.58, 7.236, 10.387], [9.048, 4.747, 12.091], [7.866, 5.01, 7.725], [4.957, 4.532, 6.799], [5.914, 10.472, 8.197], [8.182, 0.017, 9.501], [1.022, 4.642, 8.688], [4.654, 8.32, 7.735], [6.27, 1.431, 10.618], [6.511, 8.722, 10.335], [7.579, 8.41, 8.026], [7.849, 2.363, 8.465], [1.962, 1.606, 15.896], [9.134, 9.117, 5.954], [0.066, 4.546, 14.415], [1.551, 3.405, 7.776], [7.364, 4.197, 10.105], [1.189, 8.236, 9.178], [3.568, 8.587, 14.016], [8.72, 5.029, 10.522], [2.794, 6.864, 11.894], [7.139, 3.821, 8.545], [1.043, 5.105, 12.11], [9.204, 5.132, 5.582], [10.41, 4.223, 12.854], [6.347, 9.361, 5.92], [3.873, 10.435, 6.322], [2.119, 5.101, 9.783], [6.625, 6.946, 13.623], [7.524, 7.031, 5.839], [5.001, 10.36, 12.425], [10.165, 10.499, 11.993], [2.306, 0.413, 6.464], [1.053, 1.594, 10.363], [7.704, 5.474, 6.177], [7.001, 9.549, 9.02], [0.225, 5.644, 5.97], [2.143, 3.384, 6.234], [7.676, 8.526, 6.4], [5.615, 3.677, 8.016], [6.231, 4.824, 5.77], [2.024, 1.841, 5.731], [5.163, 6.617, 9.693], [8.93, 2.056, 10.866], [0.423, 7.21, 5.514], [0.58, 5.734, 7.564], [1.295, 9.807, 5.799], [1.266, 4.502, 5.405], [0.193, 8.676, 6.239], [1.688, 6.101, 11.031], [6.436, 7.113, 10.596], [7.758, 1.534, 9.905], [8.005, 6.553, 10.427], [4.837, 9.532, 13.81], [4.526, 2.487, 12.361], [4.838, 1.204, 11.436], [9.201, 6.995, 21.76], [2.849, 5.75, 14.645], [7.452, 9.747, 23.534], [5.704, 8.458, 23.154], [3.534, 3.12, 19.459], [2.206, 4.475, 21.57], [4.873, 8.53, 18.802], [3.955, 2.065, 23.592], [9.118, 1.879, 18.446], [5.381, 0.562, 17.596], [5.73, 4.58, 17.872], [9.208, 3.216, 23.158], [0.453, 0.631, 22.059], [5.709, 4.466, 21.573], [0.457, 2.065, 23.587], [4.047, 0.606, 20.006], [9.872, 10.315, 17.122], [7.493, 0.477, 19.997], [9.202, 8.459, 23.152], [9.228, 10.275, 19.124], [3.949, 9.749, 23.528], [7.453, 7.307, 23.58], [5.559, 3.002, 15.543], [2.004, 7.876, 16.326], [4.293, 5.569, 19.831], [7.46, 0.693, 15.897], [7.453, 5.876, 22.054], [9.104, 1.708, 16.509], [9.371, 9.542, 14.58], [4.38, 6.898, 16.842], [5.766, 10.2, 19.324], [0.552, 0.437, 19.963], [5.562, 6.682, 18.51], [3.95, 7.309, 23.58], [3.953, 4.504, 23.526], [2.121, 4.808, 19.252], [1.649, 8.511, 19.689], [0.449, 9.75, 23.524], [3.952, 5.878, 22.054], [8.816, 6.968, 18.412], [7.383, 3.334, 19.81], [7.457, 2.063, 23.595], [3.954, 0.631, 22.066], [0.455, 4.506, 23.521], [6.838, 4.701, 16.201], [5.707, 9.717, 21.575], [2.204, 6.997, 21.756], [5.708, 3.213, 23.16], [2.206, 1.745, 21.772], [1.816, 0.062, 15.482], [5.703, 6.991, 21.764], [2.318, 9.817, 18.431], [2.201, 9.721, 21.57], [9.206, 4.47, 21.57], [2.206, 3.217, 23.156], [5.706, 1.742, 21.778], [2.293, 1.443, 19.189], [1.936, 4.878, 17.035], [9.204, 1.746, 21.774], [7.455, 0.628, 22.067], [0.883, 7.932, 13.882], [10.204, 8.357, 19.3], [2.281, 6.882, 18.899], [2.202, 8.461, 23.149], [0.351, 5.496, 19.997], [5.47, 3.741, 19.664], [0.452, 5.88, 22.048], [7.458, 4.503, 23.528], [9.197, 9.72, 21.573], [9.365, 3.716, 19.514], [0.42, 8.965, 15.723], [0.454, 7.31, 23.576], [0.512, 2.406, 16.091], [7.263, 6.422, 19.73], [6.005, 6.796, 12.127], [8.185, 7.213, 13.73], [5.8, 1.275, 16.019], [9.067, 5.006, 18.102], [7.824, 8.866, 15.953], [2.796, 6.322, 16.386], [9.71, 8.548, 12.708], [3.663, 9.25, 16.794], [2.498, 7.242, 13.609], [9.594, 7.691, 16.639], [2.767, 1.642, 17.277], [0.935, 3.078, 19.24], [2.554, 2.853, 14.947], [1.259, 4.056, 15.565], [7.127, 6.674, 17.01], [4.294, 3.868, 13.969], [6.095, 5.599, 14.443], [8.256, 3.434, 16.01]]}, "structure_after_r2SCAN": {"cell_angstrom": [10.5, 10.5, 29.0], "elements": "O O Si O Si O O O O O Si Si O O O O O O O Si O O Si O O O O O Si O O O O Si O Si O Si O O Si O O O Si O O O Si O Si Si Si Si Si O O O O O O O O O Si Si Si Si O Si O Si O O O Hf O O O O O O O Hf Hf O O O O O Hf Hf O O O O O O Hf Hf O O Hf O Hf O O Hf Hf O Hf Hf O O Hf O Hf O O Hf O O O O O O Hf O Hf O O Hf O O O Hf O Hf Hf O O Hf Hf O O O O O Al O Y Al Y Y Al O O O O Al O Y O O", "tags": "11101100100001111100010011001010101110101001101101000000001100000111111121221212111222211121221111211111122112211222122221212222112211121122211211111111111111111111", "positions_angstrom": [[0.127, 2.686, 12.597], [10.061, 4.611, 9.581], [2.122, 0.611, 9.678], [2.556, 7.418, 8.875], [10.346, 1.551, 11.442], [6.136, 8.537, 14.023], [2.048, 0.667, 8.048], [3.734, 3.728, 6.114], [1.618, 9.58, 9.97], [0.396, 8.59, 7.83], [4.088, 7.032, 8.525], [5.14, 9.681, 6.996], [4.251, 5.845, 7.437], [4.866, 0.178, 14.798], [3.614, 0.914, 10.268], [7.789, 9.051, 18.089], [0.567, 7.238, 10.361], [9.036, 4.808, 12.038], [7.866, 5.01, 7.725], [4.957, 4.532, 6.799], [5.914, 10.472, 8.197], [8.196, 0.006, 9.496], [1.022, 4.642, 8.688], [4.654, 8.32, 7.735], [6.276, 1.478, 10.51], [6.516, 8.719, 10.324], [7.579, 8.41, 8.026], [7.849, 2.363, 8.465], [2.025, 1.737, 15.524], [9.134, 9.117, 5.954], [0.088, 4.734, 14.298], [1.551, 3.405, 7.776], [7.358, 4.225, 10.094], [1.189, 8.236, 9.178], [3.622, 8.656, 13.807], [8.724, 5.057, 10.47], [2.85, 6.875, 11.766], [7.139, 3.821, 8.545], [1.057, 5.098, 11.997], [9.204, 5.132, 5.582], [10.401, 4.292, 12.781], [6.347, 9.361, 5.92], [3.873, 10.435, 6.322], [2.15, 5.11, 9.73], [6.686, 7.007, 13.52], [7.524, 7.031, 5.839], [5.062, 10.368, 12.195], [10.198, 10.553, 11.901], [2.306, 0.413, 6.464], [1.056, 1.654, 10.321], [7.704, 5.474, 6.177], [7.001, 9.549, 9.02], [0.225, 5.644, 5.97], [2.143, 3.384, 6.234], [7.676, 8.526, 6.4], [5.615, 3.677, 8.016], [6.231, 4.824, 5.77], [2.024, 1.841, 5.731], [5.181, 6.605, 9.659], [8.925, 2.092, 10.839], [0.423, 7.21, 5.514], [0.58, 5.734, 7.564], [1.295, 9.807, 5.799], [1.266, 4.502, 5.405], [0.193, 8.676, 6.239], [1.713, 6.113, 10.966], [6.458, 7.107, 10.538], [7.778, 1.53, 9.879], [8.03, 6.581, 10.335], [4.894, 9.587, 13.588], [4.592, 2.535, 12.248], [4.854, 1.258, 11.317], [9.123, 7.258, 21.338], [2.879, 5.817, 14.464], [7.373, 10.01, 23.112], [5.626, 8.721, 22.732], [3.428, 3.348, 19.073], [2.128, 4.738, 21.148], [4.839, 8.693, 18.529], [3.877, 2.328, 23.171], [9.066, 2.048, 17.998], [5.38, 0.655, 17.237], [5.742, 4.793, 17.547], [9.129, 3.479, 22.736], [0.375, 0.894, 21.638], [5.631, 4.729, 21.152], [0.379, 2.328, 23.165], [3.987, 0.852, 19.595], [9.898, 10.408, 16.814], [7.433, 0.684, 19.588], [9.124, 8.722, 22.731], [9.192, 10.452, 18.775], [3.87, 10.012, 23.106], [7.374, 7.57, 23.159], [5.671, 3.096, 15.351], [2.07, 8.008, 15.987], [4.235, 5.789, 19.439], [7.5, 0.732, 15.578], [7.375, 6.139, 21.632], [9.166, 1.781, 16.061], [9.413, 9.621, 14.327], [4.431, 7.117, 16.541], [5.702, 10.385, 18.991], [0.493, 0.695, 19.566], [5.615, 6.879, 18.173], [3.872, 7.572, 23.158], [3.875, 4.767, 23.104], [2.026, 5.005, 18.886], [1.668, 8.712, 19.318], [0.371, 10.013, 23.103], [3.873, 6.141, 21.632], [8.929, 7.087, 18.182], [7.277, 3.449, 19.441], [7.379, 2.326, 23.173], [3.876, 0.894, 21.644], [0.377, 4.768, 23.1], [7.115, 4.826, 16.068], [5.629, 9.98, 21.154], [2.126, 7.26, 21.334], [5.629, 3.476, 22.739], [2.128, 2.008, 21.35], [1.857, 0.192, 15.126], [5.625, 7.254, 21.342], [2.273, 10.006, 18.033], [2.122, 9.984, 21.148], [9.127, 4.733, 21.149], [2.128, 3.48, 22.734], [5.628, 2.005, 21.357], [2.222, 1.658, 18.774], [2.006, 5.004, 16.773], [9.126, 2.008, 21.352], [7.377, 0.891, 21.645], [0.918, 8.002, 13.629], [10.237, 8.572, 19.043], [2.218, 7.058, 18.506], [2.124, 8.724, 22.728], [0.101, 5.776, 19.436], [5.367, 3.93, 19.284], [0.374, 6.143, 21.626], [7.38, 4.766, 23.107], [9.119, 9.983, 21.152], [9.22, 3.851, 19.086], [0.467, 9.083, 15.458], [0.376, 7.572, 23.154], [0.597, 2.533, 15.766], [7.296, 6.519, 19.443], [6.033, 6.759, 12.055], [8.241, 7.294, 13.584], [5.872, 1.372, 15.699], [8.773, 5.047, 17.581], [7.887, 8.952, 15.725], [2.857, 6.476, 16.177], [9.736, 8.573, 12.481], [3.707, 9.418, 16.455], [2.535, 7.319, 13.456], [9.703, 7.775, 16.431], [2.83, 1.792, 16.908], [0.837, 3.304, 18.863], [2.639, 2.992, 14.612], [1.408, 4.209, 15.268], [7.192, 6.887, 16.748], [4.48, 3.991, 13.804], [6.208, 5.684, 14.367], [8.346, 3.449, 15.493]]}, "run_times": ["melt and quench of 2 cells with the learned potential PET-MAD, 64 runs (164 atoms): 1,967 to 5,320 s each on 4 vCPUs (AMD EPYC, Intel Xeon).", "r²SCAN relaxation, 128 runs (164 atoms): 101 to 835 s each on 16 vCPUs (AMD EPYC, Intel Xeon).", "HSE06 single point, 4 runs (164 atoms): 487 to 615 s each on 16 vCPUs (AMD EPYC)."]}